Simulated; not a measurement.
{"molecule": "FeCpCl(CO)", "what": "The cross section and rate for the ionisation of carbonylchloro(cyclopentadienyl)iron by electrons, with its polarisability, in the gas", "formula": "C6H5ClFeO", "ligands": {"Cp": "cyclopentadienyl", "CO": "carbonyl"}, "about": "Each species is calculated as one molecule in vacuum, in its lowest form found. Molecules are chosen to fill series, and some have never been made.", "series": ["The ions of MCpCl(CO), in the gas", "The ions of FeCp(CO)X, in the gas", "The ions of FeCpCl(CO)ₙ, in the gas"], "method": {"structure": "The lowest form found of the neutral, a triplet, from starts that the learned potential OrbMol-v2 proposed. It was relaxed in ωB97X-D3(BJ), in PySCF.", "cross_section": "The binary-encounter-Bethe (BEB) model of Kim and Rudd (Phys. Rev. A 50, 3954), a formula with no fitted constant, on the binding and kinetic energies of Hartree–Fock orbitals from PySCF 2.15.1. Those are in def2-TZVP. The level with the largest share (52%) of the orbital that ωB97X-D3(BJ)'s ion lacks is moved to ωB97M-V's vertical ionisation energy, as is any that lies above that, and the others keep Hartree–Fock's energies, which are often too deep. The rates depend strongly on those levels, so they're rougher than the peak. It's the total over all the ions that a collision gives, but leaves out excitation followed by autoionisation. Orbitals of like energies are listed together. Atoms beyond Ne have that basis uncontracted, and SBKJC core potentials, after Huo and Kim (Chem. Phys. Lett. 319, 576). Ionisation from those cores is left out.", "on_G₀W₀'s_levels": "The same sum, on ωB97X-D3(BJ)'s orbitals in that basis, with their binding energies from PySCF's G₀W₀ (density-fitted, by analytic continuation), and with no level moved. Each estimates a band of the photoelectron spectrum, without spin–orbit coupling, though beyond about 20 eV a real band often breaks up into satellites. Levels that DFT puts deeper than 40 eV only keep DFT's energies, and are marked so. A level's make-up is Löwdin's, in the free atoms' orbitals. Each spin has levels of its own, which only roughly stand for the ion's multiplets.", "dipole_and_polarisability": "ωB97M-V without its VV10 term, in PySCF, with all electrons in x2c-TZVPPall and diffuse functions. The polarisability is the electronic part alone, from the dipole in small static fields."}, "checks_against_measurements": ["On 1 measured peak cross section of a transition metal's compound, BEB on Hartree–Fock's levels is off by 0.30 Å² (2.0%), but that is too few to judge. BEB on G₀W₀'s levels is off by 9.7%.", "The rates, and the cross sections away from the peak, aren't checked.", "On 23 measured first photoelectron bands of transition metals' compounds (mostly closed shells), G₀W₀ is off by a mean of 0.25 eV (2.6%) and at most 0.7 eV, which passes the limit of 5% that was set beforehand. Their deeper levels aren't checked.", "On 16 measured polarisabilities (of hydrides, halides, three metallocenes and OsO4), ωB97M-V is off by a mean of 0.31 Å³ (3.6%), which passes the limit of 6% that was set beforehand, as do its trends. It had no case like this one, so this counts as unchecked."], "doubts": ["Some of these results are doubtful; see the notes after them."], "vertical_ionisation_energy_eV": {"ωB97M-V": 7.93, "PBE0-D3(BJ)": 7.7, "r²SCAN-D4": 7.63, "B2GP-PLYP-D3(BJ)": 8.09}, "Hartree–Fock_orbitals_[binding_eV,kinetic_eV,electrons]": [[8.9, 41.9, 1], [9.7, 37.0, 2], [9.8, 32.7, 1], [10.7, 44.7, 1], [11.0, 28.7, 3], [12.0, 32.9, 1], [12.1, 28.7, 1], [13.2, 158.9, 1], [13.9, 137.2, 1, "moved to the ionisation energy"], [14.7, 44.8, 1], [14.7, 76.4, 1], [14.9, 38.1, 3], [15.2, 38.5, 1], [15.2, 85.7, 1], [15.5, 64.4, 1], [15.7, 36.7, 2], [15.7, 108.9, 1], [15.8, 128.9, 1], [16.8, 161.1, 1], [17.6, 153.9, 1], [18.6, 55.8, 3], [18.7, 62.5, 1], [19.0, 49.0, 1], [19.2, 60.2, 1], [19.9, 30.0, 1], [20.0, 37.8, 1], [20.7, 36.8, 3], [20.7, 40.6, 1], [23.1, 69.8, 2], [26.8, 41.7, 4], [27.3, 15.3, 2], [32.6, 38.3, 2], [42.4, 78.2, 2], [70.0, 103.3, 1], [72.5, 103.2, 2], [77.4, 104.6, 2], [79.4, 104.9, 1], [112.6, 56.1, 1], [118.0, 56.6, 1], [307.0, 435.9, 12], [563.5, 794.5, 2]], "BEB_cross_section_Å²": {"8 eV": 0.00251, "10 eV": 0.212, "12 eV": 1.08, "15 eV": 2.88, "20 eV": 6.31, "30 eV": 11.9, "50 eV": 17.1, "70 eV": 18.5, "100 eV": 18.5, "200 eV": 15.3, "500 eV": 9.36, "1000 eV": 5.79}, "its_peak": {"eV": 82, "Å²": 18.7}, "BEB_rate_coefficient_for_Maxwellian_electrons_m³_per_s": {"kT = 2 eV": {"value": 5.5e-16, "with_the_methods'_highest_and_lowest_ionisation_energies": [5.5e-16, 5.7e-16]}, "kT = 3 eV": {"value": 4e-15, "with_the_methods'_highest_and_lowest_ionisation_energies": [4e-15, 4.1e-15]}, "kT = 5 eV": {"value": 2.4e-14, "with_the_methods'_highest_and_lowest_ionisation_energies": [2.4e-14, 2.5e-14]}, "kT = 10 eV": {"value": 1.2e-13, "with_the_methods'_highest_and_lowest_ionisation_energies": [1.2e-13, 1.2e-13]}}, "on_G₀W₀'s_levels": {"G₀W₀_levels_[binding_eV,kinetic_eV,electrons,make-up]": [[8.2, 74.4, 1, "61% C 2p"], [8.3, 98.4, 1, "48% Cl 3p, 41% Fe 3d"], [8.7, 110.7, 1, "52% Fe 3d, 21% C 2p"], [9.2, 60.6, 1, "67% Cl 3p"], [9.9, 43.1, 1, "59% C 2p, 24% Cl 3p"], [9.9, 56.2, 1, "71% C 2p"], [10.0, 53.7, 1, "65% Cl 3p"], [10.0, 70.7, 1, "51% Cl 3p, 33% Fe 3d"], [10.2, 45.2, 1, "50% C 2p, 35% Cl 3p"], [10.3, 119.3, 1, "57% Fe 3d, 23% Cl 3p"], [10.3, 141.1, 1, "73% Fe 3d"], [10.4, 74.9, 1, "52% Cl 3p, 37% Fe 3d"], [11.0, 115.3, 1, "58% Fe 3d, 28% Cl 3p"], [11.3, 38.5, 1, "77% Cl 3p"], [11.4, 132.8, 2, "66% Fe 3d"], [13.9, 37.6, 6, "75% C 2p"], [14.3, 36.3, 2, "74% C 2p"], [14.6, 35.7, 1, "69% C 2p, 26% H 1s"], [14.6, 48.1, 1, "62% C 2p, 24% H 1s"], [16.2, 52.9, 2, "34% C 2p, 28% O 2p"], [16.5, 55.1, 4, "63% O 2p, 30% C 2p"], [18.2, 28.4, 2, "55% C 2p, 29% H 1s"], [18.7, 37.5, 4, "48% C 2p, 25% C 2s"], [19.6, 69.0, 2, "48% O 2p, 22% C 2s"], [23.0, 15.6, 2, "92% Cl 3s"], [23.3, 42.7, 4, "55% C 2s, 30% C 2p"], [27.8, 39.0, 2, "62% C 2s, 25% C 2p"], [35.5, 79.3, 2, "57% O 2s"], [62.6, 103.0, 3, "99% Fe 3p", "DFT's"], [65.5, 104.1, 3, "99% Fe 3p", "DFT's"], [98.0, 55.9, 1, "97% Fe 3s", "DFT's"], [100.7, 56.3, 1, "97% Fe 3s", "DFT's"], [281.1, 435.4, 12, "99% C 1s", "DFT's"], [526.0, 793.7, 2, "100% O 1s", "DFT's"]], "BEB_cross_section_Å²": {"10 eV": 0.279, "12 eV": 1.35, "15 eV": 3.34, "20 eV": 7.37, "30 eV": 13.8, "50 eV": 19.6, "70 eV": 21.2, "100 eV": 21.2, "200 eV": 17.6, "500 eV": 10.8, "1000 eV": 6.67}, "its_peak": {"eV": 83, "Å²": 21.4}, "BEB_rate_coefficient_for_Maxwellian_electrons_m³_per_s": {"kT = 2 eV": 6.7e-16, "kT = 3 eV": 4.8e-15, "kT = 5 eV": 2.8e-14, "kT = 10 eV": 1.4e-13}, "agreement": "Its first level, at 8.24 eV, is 4% above ωB97M-V's vertical ionisation energy. Its peak is 15% above that on Hartree–Fock's levels, and its rate at kT = 3 eV is 18% above theirs."}, "in_ωB97M-V": {"dipole_moment_D": 4.38, "mean_polarisability_Å³": 16.2}, "atoms_in_ωB97X-D3(BJ)_Å": "Fe 0.000 0.000 0.000; C 1.306 -1.736 0.326; C 0.495 -1.947 -0.826; C 0.818 -0.956 -1.798; C 1.756 -0.073 -1.217; C 2.060 -0.560 0.112; H 1.278 -2.328 1.241; H -0.250 -2.734 -0.944; H 0.356 -0.853 -2.780; H 2.203 0.801 -1.690; H 2.774 -0.114 0.804; Cl -2.132 -0.298 0.368; C 0.011 1.723 0.636; O -0.001 2.786 1.032", "notes_on_the_results": {"doubts": ["The quintet of FeCpCl(CO) lies too close to its triplet to be sure of its spin.", "In the reference determinant of B2GP-PLYP-D3(BJ), FeCpCl(CO)⁺ at the neutral's structure is a mixture of spins (⟨S²⟩ is 4.32, against 3.75 for a pure quartet), which makes B2GP-PLYP-D3(BJ) less sure."]}, "run_times": ["ωB97X-D3(BJ) relaxations of a neutral species, with its vibrations, and its single points in four functionals and with spin–orbit coupling, and its ions at that structure, its Hartree–Fock orbitals and its dipole in small fields, in PySCF (14 atoms): 3,949 s on 8 vCPUs (AMD EPYC).", "ωB97X-D3(BJ) single points of a neutral and its cation, with the neutral's Hartree–Fock orbitals and G0W0 levels, in PySCF (14 atoms): 503 s on 8 vCPUs (AMD EPYC)."]}